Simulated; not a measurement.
{"formula": "Na2TlCl5", "space_group": "Cmcm", "property": "Bader charges", "method": {"name": "r²SCAN+rVV10, with Bader's analysis of the density", "program": "our DFT code", "known_error": "In our tests on over 100 crystals, our DFT code's and VASP's mean charges of an element differed by 0.01 e in the median, and by about 0.3 e at most, in perchlorates, where our DFT code's match a calculation with all the electrons."}, "notes": ["Sites are numbered by element in the order of the structure's list, and are given only where an element's atoms differ by 0.05 e or more.", "A Bader charge is not an oxidation state: in a salt it's usually smaller, and in an alloy it also counts how the atoms share the space.", "Our own script averages the atoms' charges, and gives any maximum of the density on a bond between two like atoms of a non-metal or metalloid to those atoms.", "The values leave out spin–orbit coupling.", "The remaining notes are on the crystal's structure and ground state.", "The gap of a halide in r²SCAN+rVV10 is typically 25 to 35% too narrow, by our tests."], "values": {"mean_charges_e": {"Na": 0.89, "Tl": 1.4, "Cl": -0.63}, "charges_of_unlike_sites_e": {"Cl1": -0.67, "Cl2": -0.6, "Cl3": -0.65}, "mean_basin_volumes_Å3": {"Na": 9.6, "Tl": 18.1, "Cl": 34.4}}, "structure": {"cell": {"a": 5.442, "b": 13.176, "c": 12.792}, "sites": [["Na", "8f", 0, 0.1566, 0.0707], ["Tl", "4c", 0, 0.8127, 0.25], ["Cl", "4c", 0, 0.2798, 0.25], ["Cl", "8f", 0, 0.0516, 0.6125], ["Cl", "8f", 0, 0.3173, 0.5976]], "relaxed_in": "r²SCAN+rVV10", "starting_structure": "a calculated one from the Alexandria database"}, "ground_state": {"method": "r²SCAN+rVV10", "program": "our DFT code", "energy_above_hull_meV_per_atom": 42, "magnetic_order": "none"}, "notes_on_the_results": {"notes": ["The basins leave out 9% of the cell, where the density is under 0.001 electrons per bohr³."]}, "run_times": {"this_property": ["Our DFT code, r²SCAN+rVV10 single point with Bader charges (16 atoms, 80 k-points): 49 s on 4 vCPUs (Intel Xeon)."]}}